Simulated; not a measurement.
{"formula": "SrCaYBiO6", "space_group": "P-1", "property": "Seebeck coefficient against doping and temperature", "of": {"carriers": "holes"}, "method": {"name": "Boltzmann equation at a constant relaxation time, on HSE06's bands with spin–orbit coupling, as our own script fitted them to its levels and r²SCAN's", "program": "The DFT code and BoltzTraP2 26.3.1", "known_error": "In our only tests with gaps over 1 eV in r²SCAN, on three oxides and TiCoSb, whose gaps reach 2.2 eV, it fell short of all 14 measured coefficients, typically by a third."}, "notes": ["BoltzTraP2 interpolated the bands from 315 k-points that symmetry leaves distinct, and misses further points near the edges by about 4 meV.", "Each mass is that of one parabolic band with as many holes and the same conductivity or Seebeck coefficient.", "The values without an axis are for grains of all orientations side by side. In so low a symmetry the axes are the conductivity's principal ones, which are found anew at each doping and temperature.", "While one sign of carrier conducts, the coefficient depends on how the relaxation time changes with energy, and not on its length. The second set of values has scattering in proportion to the density of states, which in doped crystals missed measurements by more, nearly always falling short, and sometimes had the wrong sign.", "Doping only moves the Fermi level in the static crystal's bands, which is crude at 10²¹ per cm³. Phonon drag and polarons are left out, and whether the crystal can be so doped or so heated isn't calculated.", "The remaining notes are on the crystal's structure and ground state.", "The gap in r²SCAN is typically 20 to 30% too narrow, by our tests."], "caution": "Some of these results are doubtful; see the notes after them.", "structure": {"cell": {"a": 5.788, "b": 5.964, "c": 8.309, "alpha": 90.01, "beta": 89.86, "gamma": 89.89}, "sites": [["Sr", "2i", 0.0106, 0.5501, 0.2491], ["Ca", "2i", 0.4864, 0.0485, 0.2502], ["Y", "1a", 0, 0, 0], ["Y", "1h", 0.5, 0.5, 0.5], ["Bi", "1b", 0, 0, 0.5], ["Bi", "1e", 0.5, 0.5, 0], ["O", "2i", 0.1164, 0.0294, 0.7406], ["O", "2i", 0.1903, 0.2895, 0.4474], ["O", "2i", 0.2052, 0.3071, 0.045], ["O", "2i", 0.294, 0.8091, 0.4384], ["O", "2i", 0.3154, 0.7948, 0.063], ["O", "2i", 0.4062, 0.5585, 0.7589]], "relaxed_in": "r²SCAN", "starting_structure": "a calculated one from the Materials Project"}, "values": {"net_doping_per_cm3": [1e+18, 1e+19, 1e+20, 1e+21], "seebeck_coefficient_microvolt_per_K": {"300 K": [763, 565, 368, 183], "600 K": [852, 654, 456, 261], "900 K": [897, 699, 501, 304]}, "seebeck_coefficient_with_scattering_by_density_of_states_microvolt_per_K": {"300 K": [658, 460, 268, 107], "600 K": [785, 586, 389, 201], "900 K": [849, 651, 453, 259]}, "seebeck_coefficient_by_axis_microvolt_per_K": {"best conducting": {"300 K": [747, 549, 352, 162], "600 K": [834, 636, 438, 243], "900 K": [882, 684, 486, 290]}, "second": {"300 K": [763, 565, 369, 188], "600 K": [858, 659, 461, 266], "900 K": [898, 700, 502, 304]}, "third": {"300 K": [815, 617, 420, 226], "600 K": [882, 684, 486, 288], "900 K": [921, 723, 524, 326]}}, "conductivity_over_relaxation_time_1e18_per_ohm_m_s": {"300 K": [0.0063, 0.063, 0.62, 5.5], "600 K": [0.004, 0.04, 0.4, 3.8], "900 K": [0.0031, 0.031, 0.31, 3.0]}, "conductivity_over_relaxation_time_by_axis_1e18_per_ohm_m_s": {"best conducting": {"300 K": [0.0095, 0.095, 0.94, 7.9], "600 K": [0.0053, 0.053, 0.52, 4.8], "900 K": [0.0037, 0.037, 0.37, 3.5]}, "second": {"300 K": [0.0064, 0.064, 0.63, 5.6], "600 K": [0.0043, 0.043, 0.43, 4.1], "900 K": [0.0033, 0.033, 0.33, 3.2]}, "third": {"300 K": [0.0029, 0.029, 0.29, 3.0], "600 K": [0.0026, 0.026, 0.26, 2.5], "900 K": [0.0022, 0.022, 0.22, 2.2]}}, "fermi_level_below_the_valence_band_top_eV": {"300 K": [-0.16, -0.1, -0.04, 0.03], "600 K": [-0.39, -0.27, -0.15, -0.03], "900 K": [-0.65, -0.47, -0.29, -0.11]}, "conductivity_mass_in_electron_masses": {"300 K": [4.5, 4.5, 4.6, 5.1], "600 K": [7.0, 7.0, 7.0, 7.4], "900 K": [9.1, 9.1, 9.2, 9.5]}, "seebeck_mass_in_electron_masses": {"300 K": [8.1, 8.1, 8.1, 8.3], "600 K": [8.1, 8.1, 8.1, 8.0], "900 K": [7.6, 7.6, 7.6, 7.5]}, "highest_power_factor_over_relaxation_time_1e10_W_per_m_K2_s": {"300 K": 18, "600 K": 26, "900 K": 27}, "doping_at_that_power_factor_per_cm3": {"300 K": 1e+21, "600 K": 1e+21, "900 K": 1e+21}, "seebeck_coefficient_at_that_power_factor_microvolt_per_K": {"300 K": 183, "600 K": 261, "900 K": 304}, "gap_of_these_bands_eV": 3.85}, "ground_state": {"method": "r²SCAN", "program": "dft", "energy_above_hull_meV_per_atom": 3, "magnetic_order": "none"}, "notes_on_the_results": {"notes": ["The bands are r²SCAN's, corrected by a fit to HSE06's own levels at 52 k-points. Near the edges the fit misses a point that is left out of it by about 11 meV, on average.", "The bands have a gap of 3.85 eV, against a gap of 2.80 eV in r²SCAN with spin–orbit coupling.", "Within 0.3 eV of their top, the valence bands have maxima at the zone-boundary point k = (0.5, 0, 0.5) (one valley), at the zone-boundary point k = (0.5, 0, 0.5) (one valley, 0.05 eV lower), at the zone-boundary point k = (0, 0.5, −0.5) (one valley, 0.06 eV lower), at the zone-boundary point k = (0.5, 0, 0.5) (one valley, 0.08 eV lower) and further off at other points. Here k is in the reciprocal axes of the conventional cell. Near the valence band's top the fit misses one of HSE06's own levels by 33 meV, so a valley there may be only the fit's, and the holes' masses and coefficients may be well off. Valleys with a barrier of under 15 meV between them count as one.", "The highest power factor is sought among the dopings of 10¹⁷ to 10²¹ per cm³ that give the coefficient the carriers' own sign, and leave the Fermi level within 0.5 eV of the gap. At 300, 600 and 900 K it is still rising at one of those limits.", "The remaining notes are on the crystal's structure and ground state.", "Learned potentials relaxed some other structures of this formula and put them higher, and DFT didn't calculate them, so one may still be lower."]}, "run_times": {"this_property": ["r²SCAN+SOC single point with band energies, 7 runs (20 atoms, 36 k-points): from 15 s (bands at 7 k-points) to 56 s (bands at 83 k-points) on 16 vCPUs, summing to 5.0 min.", "Gaussian-process model of a hybrid's correction to the bands, 4 runs: 2 to 5 s each on 4 vCPUs (Intel Xeon), summing to 12 s.", "HSE06+SOC single point with band energies, 4 runs (20 atoms, 18 k-points, light settings): from 57 s (bands at 9 k-points) to 67 s (bands at 12 k-points) on 32 vCPUs (AMD EPYC), summing to 4.2 min.", "BoltzTraP2, band interpolation and Boltzmann transport (20 atoms, 21 bands, 315 irreducible k-points): 9 s on 4 vCPUs (Intel Xeon).", "BoltzTraP2, band interpolation and search for valleys (20 atoms, 21 bands, 315 irreducible k-points): 5 s on 4 vCPUs (Intel Xeon).", "Together these used 3.6 vCPU-hours."]}}